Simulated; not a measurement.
{"formula": "La2PdAu3Ge4", "space_group": "P4mm", "property": "surface energy and work function", "of": {"face": "(1 1 2)", "terminations": ["half a plane of Au, with PdGe at 1.36 Å beneath it as cut", "half a plane of Au, with Ge at 0.09 Å beneath it as cut"]}, "method": {"name": "r²SCAN on a slab", "program": "dft", "known_error": "In our r²SCAN tests, work functions were 0.2 eV too low on average and up to 0.7 (37 faces of 16 crystals), and five elements' mean surface energies within 21% of measurement; compounds' are untested."}, "notes": ["The surface stress is rough: in our test on one face of a metal, it went from 0.8 to 1.9 N/m with the mesh and the thickness.", "The cut leaves half of one plane on each side, and a face that ends in a whole plane can have very different values.", "The cut breaks 10.5 La–Ge (3.34 to 3.43 Å), 9.1 La–Au (3.38 to 3.47 Å), 8.5 Au–Ge (2.50 to 2.67 Å), 2.6 Au–Au (3.15 Å), 2.6 La–Pd (3.43 Å) and 2.6 Pd–Ge (2.51 Å) bonds per nm², for the two new faces together.", "The slab's two sides differ, so its energy and stress are their means, and any pair of numbers is in the order of the terminations.", "The slab is bare and stoichiometric. A learned potential (PET-OMat) chose its cut and starting positions, from which r²SCAN relaxed it, with its middle held. A reconstruction may have been missed, and no other thickness was tried.", "The values leave out spin–orbit coupling."], "structure": {"cell": {"a": 4.459, "c": 10.365}, "sites": [["La", "1a", 0, 0, 0], ["La", "1b", 0.5, 0.5, 0.4947], ["Pd", "1a", 0, 0, 0.3634], ["Au", "1b", 0.5, 0.5, 0.1179], ["Au", "2c", 0.5, 0, 0.743], ["Ge", "1a", 0, 0, 0.6016], ["Ge", "1b", 0.5, 0.5, 0.8771], ["Ge", "2c", 0.5, 0, 0.2515]], "relaxed_in": "r²SCAN", "starting_structure": "a calculated one, made by putting other elements into a structure from the Materials Project or the Crystallography Open Database and relaxing it with the learned potential PET-OMat", "slab": {"atoms": 80, "thickness_A": 10.8, "surface_cell": {"a": 12.13, "b": 12.61, "gamma": 90.0}}}, "values": {"mean_surface_energy_J_per_m2": 1.02, "work_function_eV": [4.12, 3.92], "mean_tensile_surface_stress_averaged_over_directions_N_per_m": 1.3, "outer_atoms_move_out_from_slab_middle_A": [{"Au": -0.24}, {"Au": -0.39}]}, "ground_state": {"method": "r²SCAN", "program": "dft", "energy_above_hull_meV_per_atom": 0, "magnetic_order": "none"}, "notes_on_the_results": {"notes": ["Another cut of this face gives 0.96 J/m², as the mean of its two sides."]}, "run_times": {"this_property": ["The learned potential PET-OMat, first guess at the structure, which DFT may not use (10 atoms): 8 s on 4 vCPUs (AMD EPYC).", "The learned potential PET-OMat, screening and relaxations of candidate slabs, 3 runs (at most 112 atoms): from 33 s (1 face) to 4.7 min (13 faces) on 16 vCPUs (AMD EPYC), summing to 6.0 min.", "r²SCAN relaxation in a fixed cell, 5 runs (cell with vacuum): from 40 s (20 atoms, 81 k-points, 5 steps) to 8.1 min (80 atoms, 9 k-points, 6 steps) on 16 vCPUs (Intel Xeon), summing to 14 min.", "r²SCAN single point, 10 runs: from 25 s (10 atoms, 1,183 k-points) to 3.7 min (80 atoms, 25 k-points, cell with vacuum) on 16 vCPUs (Intel Xeon), summing to 15 min.", "Together these used 9.3 vCPU-hours.", "These runs were for 5 cuts of its faces together."]}}